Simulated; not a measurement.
{"formula": "Pt6AgB3", "space_group": "Cm", "property": "Bader charges", "method": {"name": "r²SCAN, with Bader's analysis of the density", "program": "our DFT code", "known_error": "In our tests on over 100 crystals, our DFT code's and VASP's mean charges of an element differed by 0.01 e in the median, and by about 0.3 e at most, in perchlorates, where our DFT code's match a calculation with all the electrons."}, "notes": ["Sites are numbered by element in the order of the structure's list, and are given only where an element's atoms differ by 0.05 e or more.", "A Bader charge is not an oxidation state: in a salt it's usually smaller, and in an alloy it also counts how the atoms share the space.", "Our own script averages the atoms' charges, and gives any maximum of the density on a bond between two like atoms of a non-metal or metalloid to those atoms.", "Electrons between the atoms, as in an electride, count as an atom's unless the density has a maximum there.", "The values leave out spin–orbit coupling."], "structure": {"cell": {"a": 5.62, "b": 9.545, "c": 5.483, "beta": 109.47}, "sites": [["Pt", "2a", 0, 0, 0], ["Pt", "2a", 0.0642, 0, 0.5315], ["Pt", "4b", 0.0009, 0.319, 0.544], ["Pt", "4b", 0.2635, 0.2475, 0.0213], ["Ag", "2a", 0.5393, 0, 0.106], ["B", "2a", 0.7227, 0, 0.6152], ["B", "4b", 0.1009, 0.1715, 0.2976]], "relaxed_in": "r²SCAN", "starting_structure": "a calculated one from the Alexandria database"}, "values": {"mean_charges_e": {"Pt": -0.33, "Ag": 0.38, "B": 0.53}, "charges_of_unlike_sites_e": {"Pt1": -0.29, "Pt2": -0.37, "Pt3": -0.37, "Pt4": -0.29, "B1": 0.6, "B2": 0.5}, "mean_basin_volumes_Å3": {"Pt": 17.5, "Ag": 15.3, "B": 6.0}}, "ground_state": {"method": "r²SCAN", "program": "our DFT code", "energy_above_hull_meV_per_atom": 56, "magnetic_order": "none"}, "notes_on_the_results": {"notes": ["The remaining notes are on the crystal's structure and ground state.", "The crystal's relaxation began in space group P1 with 10 atoms in the primitive cell, and ended within 0.03 Å of the higher symmetry of space group Cm."]}, "run_times": {"this_property": ["Our DFT code, r²SCAN single point with Bader charges (10 atoms, 9×9×9 k-mesh): 35 s on 16 vCPUs (AMD EPYC)."]}}